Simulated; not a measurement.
{"formula": "ZrRh2IrB", "space_group": "P4/mmm", "property": "electric field gradients and quadrupole couplings", "method": {"name": "r²SCAN", "program": "dft", "known_error": "These runs use's own PAW data, which differ from the ground state's."}, "notes": ["The gradients are for atoms at rest. Vzz is the tensor's principal value of largest size. A coupling is the size of eQVzz/h, for the isotope's tabulated quadrupole moment Q (Stone, IAEA, INDC(NDS)-0833, 2021).", "Spin–orbit coupling is left out, which can move the gradients at and beside Ir. In our tests it moved some heavy elements' by next to nothing, and Bi's in Bi₂Se₃ by over half."], "caution": "Some of these results are doubtful; see the notes after them.", "values": {"sites": {"Zr": {"Vzz_1e21_V_per_m2": 1.81, "asymmetry": 0.0, "isotope": "91Zr", "quadrupole_coupling_size_MHz": 7.69, "highest_NQR_line_MHz": 2.31}, "Rh": {"Vzz_1e21_V_per_m2": -2.66, "asymmetry": 0.49}, "Ir": {"Vzz_1e21_V_per_m2": -18.1, "asymmetry": 0.0, "Vzz_axis": "along c (towards a neighbouring B)", "isotope": "191Ir", "quadrupole_coupling_size_MHz": 358, "highest_NQR_line_MHz": 179}, "B": {"Vzz_1e21_V_per_m2": -0.28, "asymmetry": 0.0, "isotope": "11B", "quadrupole_coupling_size_MHz": 0.272, "highest_NQR_line_MHz": 0.136}}}, "structure": {"cell": {"a": 4.128, "c": 4.114}, "sites": [["Zr", "1a", 0, 0, 0], ["Rh", "2e", 0, 0.5, 0.5], ["Ir", "1c", 0.5, 0.5, 0], ["B", "1d", 0.5, 0.5, 0.5]], "relaxed_in": "r²SCAN", "starting_structure": "a calculated one from the Alexandria database"}, "ground_state": {"method": "r²SCAN", "program": "dft", "energy_above_hull_meV_per_atom": 81, "magnetic_order": "none"}, "notes_on_the_results": {"notes": ["By Löwdin's projections in the DFT code, Ir's d orbitals hold 8.00 electrons, and dxy + dx²−y² − (dxz + dyz)/2 − dz² is +0.33, with z along the axis of Vzz. These counts move charge from anions to cations, so they compare only between sites with like neighbours, and to about 0.03 electron. A positive imbalance makes Vzz more positive, but uneven p orbitals, which aren't counted, often outweigh it.", "The gradient at Ir is less sure than the known error says.", "At Zr, Rh and B, a coarser mesh of k-points may change the gradient by up to a quarter, or by 0.04 × 10²¹ V/m² where it is small.", "The remaining notes are on the crystal's structure and ground state.", "The ground state's bands, in r²SCAN, touch or overlap only slightly, and that functional can close a real gap."]}, "run_times": {"this_property": ["r²SCAN single point with electric field gradients (5 atoms, 5,488 k-points): 78 s on 4 vCPUs (Intel Xeon).", "r²SCAN single point with electric field gradients on a coarser k-mesh as a check (5 atoms, 2,560 k-points): 32 s on 4 vCPUs (Intel Xeon).", "r²SCAN single point (5 atoms, 1,152 k-points): 12 s on 4 vCPUs (Intel Xeon).", "Together these used 8.1 vCPU-minutes."]}}